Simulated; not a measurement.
{"formula": "Ti2Ru3As2", "space_group": "R3m", "property": "point defect", "of": {"defect": "Te on As's site", "site": ["As", "3a", 0, 0, 0.7403]}, "method": {"name": "DD-RSH-CAM supercell at one k-point, with the atoms held where r²SCAN left them after a search in PBEsol, and corrected for its size", "program": "VASP 6.6.1, with our DFT code for the band gap and the permittivities, and pydefect 0.10.1 for the correction", "known_error": "Seventeen donors' levels were 0.19 eV from measured ones on average, but the six deeper than 0.1 eV were 0.4 off and the worst 1.7."}, "notes": ["Charges from +1 to −1 were calculated, in a supercell of 77 atoms whose images lie 11.1 Å apart. There, at one mean-value k-point, away from Γ, VASP relaxed eleven defect structures with PBEsol, and then, with r²SCAN, the best at each charge that the defect held. A relaxation stops, often at its first step in the second functional, once it is predicted to gain under 4 meV more in the first or 8 meV in the second, and that gain is counted. One that runs out of steps may have up to 50 meV left. The size correction (after Kumagai and Oba) uses a static permittivity of 49 to 54 by axis. Of two sites it is on the one that is lowest at a charge of +1, by 0.48 eV in PBEsol. Its other charges were started only there, and on another site its levels may differ.", "Only the nearest neighbours are listed, so longer bonds may be left out.", "A shallow level's depth isn't the hybrid's own, since the model takes its mass and permittivity from the study in r²SCAN."], "caution": "Some of these results are doubtful; see the notes after them.", "structure": {"cell": {"a": 4.211, "c": 20.565}, "sites": [["Ti", "3a", 0, 0, 0], ["Ti", "3a", 0, 0, 0.4889], ["Ru", "3a", 0, 0, 0.1227], ["Ru", "3a", 0, 0, 0.6173], ["Ru", "3a", 0, 0, 0.8719], ["As", "3a", 0, 0, 0.2523], ["As", "3a", 0, 0, 0.7403]], "relaxed_in": "r²SCAN", "starting_structure": "a calculated one from the Open Quantum Materials Database"}, "values": {"host_band_gap_eV": 0.57, "stable_charges": [1, 0], "further_charges_may_be_stable": true, "transition_levels": [{"charges": "+1/0", "above_valence_band_eV": 0.57, "below_conduction_band_eV": 0.0, "kind": "shallow donor"}]}, "ground_state": {"method": "r²SCAN", "program": "our DFT code", "energy_above_hull_meV_per_atom": 29, "magnetic_order": "none"}, "notes_on_the_results": {"notes": ["VASP then ran DD-RSH-CAM on two of the defect's structures and on the perfect cell, with the atoms held. Those are the states that were stable in r²SCAN or might become so, and the hybrid hasn't tested any other charge. The valence-band top is the perfect cell's highest level, moved by r²SCAN's step from its k-point to the true top, and the gap of 0.6 eV is DD-RSH-CAM's by our DFT code. DD-RSH-CAM's share of exact exchange falls from 100% at short range to 4% at long range, which is the inverse of the crystal's electronic permittivity, and is half way between at 0.3 Å. Where a band edge is made of d levels whose shell isn't full, DD-RSH-CAM's gap can be far too wide: by 1 to 3 eV in the monoxides from MnO to NiO (Liu et al., 2020, J. Phys.: Condens. Matter 32, 015502). In our tests it is 0.7 eV too wide in TiO₂, whose shell is empty, and in LiCoO₂, whose cobalt has no moment, it is 6.5 eV where HSE06 gives 4.2.", "As the Fermi level rises through the gap, the defect's charge goes from +1 to 0. (+1/0) is shallow: no deeper state of its electron was found, and a hydrogen-like model with a calculated band mass of 0.66 free-electron masses binds it by under 0.01 eV. No negative state was found to be stable in the gap.", "Counting from the valence-band top, the study from r²SCAN's energies, in HSE06's gap of 0.9 eV, has (+1/0) shallow, under 0.01 eV from the conduction-band bottom by a hydrogen-like model.", "At a charge of +1, it has 5 Ru at 2.57 to 2.78 Å and 6 Ti at 2.92 to 3.02 Å, where As had 5 Ru at 2.53 to 2.71 Å and 6 Ti at 2.86 to 2.96 Å.", "In DD-RSH-CAM some of the charge is in a band at a charge of 0, so that state is left out.", "This method can miss carriers that trap themselves on low-spin Co in its oxides, so it may miss one on Ru here, and a shallow level may in truth be deep. At a charge of −1 the extra electrons spread widely from each of the search's usual starting structures that settled in PBEsol, whose conduction band lies too low. So four distorted starting structures were relaxed again at a k-point where that band lies 0.10 eV higher. None gave a settled structure with those electrons localised in the gap. A DX centre isn't ruled out.", "These further numbers aren't settled. A state at a charge of 0 isn't counted, since some of the charge is in a band. If it is counted, then by DD-RSH-CAM's own states, at +1 and 0, (+1/0) lies 0.21 eV inside the conduction band. The energy of so spread an electron depends on the cell. At its one k-point, the perfect crystal's lowest empty level lies 0.31 eV above the conduction-band bottom, and the electron gains up to 0.07 eV by exchange with itself.", "The remaining notes are on the crystal's structure and ground state.", "At its size, the gap in r²SCAN is typically 20 to 40% too narrow, by our tests, and can be under half the real one."]}, "run_times": {"this_property": ["Our DFT code, r²SCAN DFPT permittivity and Born charges with their ground state (7 atoms, 392 k-points, further k-points of its own for the field's response): 19 s on 16 vCPUs (AMD EPYC).", "Our DFT code, RPA@r²SCAN dielectric matrix at one q-point with its ground state (7 atoms, 4 k-points, 945 empty bands, 150 eV screening cutoff): 10 s on 16 vCPUs (Intel Xeon).", "Our DFT code, DD-RSH-CAM single point (7 atoms, 196 k-points): 52 s on 16 vCPUs (Intel Xeon).", "Our DFT code, DD-RSH-CAM's screened stand-in single point with band energies (7 atoms, 196 k-points, bands at 2 k-points): 80 s on 16 vCPUs (Intel Xeon).", "Our DFT code, r²SCAN single point (7 atoms, 108 k-points): 7 s on 4 vCPUs (Intel Xeon).", "Our DFT code, HSE06 single point with band energies (7 atoms, 196 k-points, bands at 2 k-points): 60 s on 16 vCPUs (Intel Xeon).", "Our DFT code, r²SCAN single point with band energies (7 atoms, 196 k-points, bands at 4 k-points): 10 s on 4 vCPUs (Intel Xeon).", "Our DFT code, r²SCAN DFPT Γ-point phonons, permittivity and Born charges with their ground state (7 atoms, 392 k-points, further k-points of its own for the field's response): 32 s on 16 vCPUs (AMD EPYC).", "pydefect, finite-size charge corrections, 11 runs: 2 to 4 s each on 4 vCPUs (AMD EPYC), summing to 27 s.", "Its runs, timed or not, include those on the perfect crystal, and the semilocal search for the defect's structures."]}}